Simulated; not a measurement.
{"formula": "Lu2Pd2Pb", "space_group": "P4/mbm", "property": "shifts of the vibrations at Γ with pressure", "method": {"name": "harmonic modes at Γ, from force constants by perturbation theory in r²SCAN, in cells with 2% less and more volume, with the shape and atoms relaxed", "program": "The DFT code, with our own scripts for the modes and their slopes", "known_error": "In our only test on a metal, Sb, the slope was nearly twice the measured one, while in 14 insulators without moments, half of 62 measured slopes, all under 10 cm⁻¹ per GPa, were met within 0.4."}, "notes": ["A Grüneisen parameter is −d ln ν/d ln V, and a slope is that times the frequency over the bulk modulus, both at zero pressure and 0 K.", "Under 50 cm⁻¹ neither a Grüneisen parameter nor a slope counts as a value, since a small error in the forces can change them much.", "In our tests, two codes' Grüneisen parameters differed by up to 0.15 for lines above 170 cm⁻¹, and mostly by up to 0.4 for those from 90 to 150, and none under 90 was compared. For a line near 90 cm⁻¹ that pressure softens fast, they were −5.9 and −4.4.", "In our tests on 20 non-magnetic metals in r²SCAN, 1.5 times the k-points along each axis changed the highest line's Grüneisen parameter by 3% or less in 18, and by 10 and 14% in the other two.", "The k-points can move a metal's low modes far: in our tests a denser mesh raised one by half in one metal, and made a large imaginary one real in another.", "The vibrations are calculated without spin–orbit coupling, which can shift them with such heavy atoms."], "caution": "Some of these results are doubtful; see the notes after them.", "structure": {"cell": {"a": 7.763, "c": 3.531}, "sites": [["Lu", "4g", 0.169, 0.669, 0], ["Pd", "4h", 0.3736, 0.8736, 0.5], ["Pb", "2b", 0, 0, 0.5]], "relaxed_in": "r²SCAN", "starting_structure": "a measured one from the Crystallography Open Database"}, "values": {"highest_mode_slope_cm-1_per_GPa": 3.2, "highest_mode_gruneisen_parameter": 1.79, "least_gruneisen_parameter_of_modes_from_50_cm-1": 0.8, "modes": [{"frequency_cm-1": 47, "symmetry": "A1u", "allowed_in": "neither Raman nor infrared", "gruneisen_parameter": null, "slope_cm-1_per_GPa": null, "kinetic_energy_and_motion": "Pb 100%"}, {"frequency_cm-1": 55, "symmetry": "B1g", "allowed_in": "Raman", "gruneisen_parameter": 2.2, "slope_cm-1_per_GPa": 1.3, "kinetic_energy_and_motion": "Lu 74%, Pd 26%"}, {"frequency_cm-1": 55, "symmetry": "A2u", "allowed_in": "infrared", "gruneisen_parameter": 1.3, "slope_cm-1_per_GPa": 0.8, "kinetic_energy_and_motion": "Pb 73%, Pd 15%"}, {"frequency_cm-1": 55, "symmetry": "Eu", "allowed_in": "infrared", "gruneisen_parameter": 2.2, "slope_cm-1_per_GPa": 1.3, "kinetic_energy_and_motion": "Pb 46%, Lu 42%"}, {"frequency_cm-1": 62, "symmetry": "A2g", "allowed_in": "neither Raman nor infrared", "gruneisen_parameter": 0.8, "slope_cm-1_per_GPa": 0.5, "kinetic_energy_and_motion": "Lu 75%, Pd 25%"}, {"frequency_cm-1": 74, "symmetry": "Eg", "allowed_in": "Raman", "gruneisen_parameter": 1.8, "slope_cm-1_per_GPa": 1.4, "kinetic_energy_and_motion": "Lu 78%, Pd 22%"}, {"frequency_cm-1": 76, "symmetry": "B1u", "allowed_in": "neither Raman nor infrared", "gruneisen_parameter": 2.2, "slope_cm-1_per_GPa": 1.8, "kinetic_energy_and_motion": "Lu 94%"}, {"frequency_cm-1": 79, "symmetry": "A1g", "allowed_in": "Raman", "gruneisen_parameter": 1.4, "slope_cm-1_per_GPa": 1.2, "kinetic_energy_and_motion": "Lu 88%"}, {"frequency_cm-1": 82, "symmetry": "Eu", "allowed_in": "infrared", "gruneisen_parameter": 1.8, "slope_cm-1_per_GPa": 1.6, "kinetic_energy_and_motion": "Pb 66%, Pd 24%"}, {"frequency_cm-1": 97, "symmetry": "Eu", "allowed_in": "infrared", "gruneisen_parameter": 2.0, "slope_cm-1_per_GPa": 2.0, "kinetic_energy_and_motion": "Lu 50%, Pb 44%"}, {"frequency_cm-1": 102, "symmetry": "B1g", "allowed_in": "Raman", "gruneisen_parameter": 2.1, "slope_cm-1_per_GPa": 2.3, "kinetic_energy_and_motion": "Pd 74%, Lu 26%"}, {"frequency_cm-1": 107, "symmetry": "B1u", "allowed_in": "neither Raman nor infrared", "gruneisen_parameter": 2.0, "slope_cm-1_per_GPa": 2.2, "kinetic_energy_and_motion": "Pd 94%"}, {"frequency_cm-1": 110, "symmetry": "A2g", "allowed_in": "neither Raman nor infrared", "gruneisen_parameter": 2.5, "slope_cm-1_per_GPa": 2.8, "kinetic_energy_and_motion": "Pd 75%, Lu 25%"}, {"frequency_cm-1": 113, "symmetry": "Eg", "allowed_in": "Raman", "gruneisen_parameter": 2.2, "slope_cm-1_per_GPa": 2.6, "kinetic_energy_and_motion": "Pd 78%, Lu 22%"}, {"frequency_cm-1": 114, "symmetry": "Eu", "allowed_in": "infrared", "gruneisen_parameter": 2.4, "slope_cm-1_per_GPa": 2.8, "kinetic_energy_and_motion": "Pd 76%"}, {"frequency_cm-1": 121, "symmetry": "B2g", "allowed_in": "Raman", "gruneisen_parameter": 1.6, "slope_cm-1_per_GPa": 2.0, "kinetic_energy_and_motion": "Lu 100%"}, {"frequency_cm-1": 124, "symmetry": "Eu", "allowed_in": "infrared", "gruneisen_parameter": 2.5, "slope_cm-1_per_GPa": 3.2, "kinetic_energy_and_motion": "Pd 56%, Lu 42%"}, {"frequency_cm-1": 126, "symmetry": "A2u", "allowed_in": "infrared", "gruneisen_parameter": 2.4, "slope_cm-1_per_GPa": 3.2, "kinetic_energy_and_motion": "Pd 57%, Lu 42%"}, {"frequency_cm-1": 167, "symmetry": "A1g", "allowed_in": "Raman", "gruneisen_parameter": 2.2, "slope_cm-1_per_GPa": 3.8, "kinetic_energy_and_motion": "Pd 88%"}, {"frequency_cm-1": 170, "symmetry": "B2g", "allowed_in": "Raman", "gruneisen_parameter": 1.79, "slope_cm-1_per_GPa": 3.2, "kinetic_energy_and_motion": "Pd 100%"}], "bulk_modulus_GPa": 96, "percent_change_of_axes_for_1_percent_of_volume": {"a": 0.32, "c": 0.37}}, "ground_state": {"method": "r²SCAN", "program": "dft", "energy_above_hull_meV_per_atom": 0, "magnetic_order": "none"}, "notes_on_the_results": {"notes": ["If it's really a metal, free electrons largely hide the infrared lines.", "Its harmonic spectrum, by frozen waves, has a mode of 18i cm⁻¹ at Z, so the crystal may distort at 0 K, and all of this is for the undistorted structure."]}, "run_times": {"this_property": ["r²SCAN relaxation in a fixed cell, 5 runs (10 atoms, 400 k-points): from 14 s (2 steps) to 32 s (3 steps) on 16 vCPUs (Intel Xeon), summing to 96 s.", "r²SCAN DFPT Γ-point phonons with their ground state, 3 runs (10 atoms, 400 k-points): 23 to 39 min each on 16 vCPUs (Intel Xeon), summing to 97 min.", "Together these used 26 vCPU-hours."]}}